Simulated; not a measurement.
{"formula": "Ba10CuRu4O20", "space_group": "I4/m", "property": "relaxed structure and formation energy", "method": {"name": "r²SCAN+U (U = 3 eV on Cu)", "program": "dft", "known_error": "On oxides, oxysalts and halides of mono- and divalent Cu in our tests, each left out of the fit of its elements' energies, it missed measured formation enthalpies by 0.02 eV per atom on average. Its competing phases and elements may have used any of our builds. Put on one zero, their energies agreed within 0.13 meV per atom in nine of ten, but about one magnetic run in fifty ended in another state."}, "notes": ["A learned potential took the relaxation's first steps, and DFT finished it. No distortion of lower symmetry was looked for, except any that an order of spins or orbitals brings, so the crystal may be unstable against one.", "The hull is built from a list of measured and predicted phases of these elements, in the same method. Most of those were relaxed by a learned potential and then loosely by DFT, which in a few left the potential's cell as it was.", "The energies of the metals with a U, and of O₂, F₂ and Cl₂, each have a shift that is fitted to measured formation enthalpies.", "A label such as Ba1 counts that element's sites, in the structure's order.", "The formation energy is relative to bcc Ba, Cu's fitted energy, hcp Ru and O₂'s fitted energy.", "Our list of phases has no other structure of this formula, so none was compared.", "The calculation leaves out spin–orbit coupling, which is strong on Ru, and can change or remove the moments, and with them the order and any gap.", "r²SCAN+U can choose the wrong magnetic order, or give one to a crystal that really has none.", "Where Cu is beyond divalent, the gap and the moments can be false: r²SCAN with a U gave both to LaCuO₃, whose films are paramagnetic metals (Wang et al., arXiv:2504.07369, 2025)."], "caution": "Some of these results are doubtful; see the notes after them.", "values": {"formation_energy_eV_per_atom": -2.371, "energy_above_hull_meV_per_atom": 3, "band_gap_eV": 0.18, "density_g_per_cm3": 6.63, "volume_Å3_per_atom": 15.48, "magnetic_order": "antiferromagnetic", "kind_of_order_is_decided_in_this_method": true, "net_moment_μB_per_formula_unit": 0.0, "dimensions_of_bonding": 3, "is_polar": false, "nearest_neighbours_Å": {"Ru–O": 1.9, "Cu–O": 1.99, "Ba–O": 2.68}, "neighbours": {"Ba1 and Ba2": "9 O at 2.68 to 2.91 Å", "Cu": "6 O (2 at 1.99 and 4 at 2.17 Å) [CuO₆ octahedron]", "Ru": "6 O at 1.90 to 2.06 Å [RuO₆ octahedron]", "O1 and O4": "2 Ru at 1.99 to 2.06 Å (180° apart) and 4 Ba at 2.79 to 2.81 Å", "O2": "1 Cu at 1.99 Å and 5 Ba (1 at 2.68 and 4 at 2.81 Å)", "O3": "1 Ru at 1.90 Å, 1 Cu at 2.17 Å (Ru–O–Cu 180°) and 4 Ba (2 at 2.74 and 2 at 2.75 Å)", "O5": "1 Ru at 2.00 Å and 5 Ba at 2.71 to 2.91 Å"}, "shortest_distances_of_other_pairs_Å": {"Ba–Cu": 3.38, "Ba–Ru": 3.44, "Ba–Ba": 3.78}, "lowest_mixture_of_other_formulas": [{"formula": "Ba5Ru2O10", "space_group": "C222_1", "share_of_atoms": 0.971, "formation_energy_eV_per_atom": -2.444, "structure_is_by_analogy": true}, {"formula": "Cu", "share_of_atoms": 0.029}], "energy_above_that_mixture_meV_per_atom": 3}, "structure": {"cell": {"a": 9.061, "c": 13.195}, "sites": [["Ba", "4e", 0, 0, 0.3542], ["Ba", "16i", 0.0977, 0.294, 0.1431], ["Cu", "2a", 0, 0, 0], ["Ru", "8h", 0.1999, 0.5974, 0], ["O", "4c", 0, 0.5, 0], ["O", "4e", 0, 0, 0.1512], ["O", "8h", 0.1062, 0.7855, 0], ["O", "8h", 0.3038, 0.3954, 0], ["O", "16i", 0.0954, 0.2989, 0.3481]], "relaxed_in": "r²SCAN+U (U = 3 eV on Cu)", "before_relaxation": {"source": "a guess, made by putting other elements into another crystal's structure, and relaxing or resizing it with learned potentials", "space_group": "I4/m", "cell": {"a": 8.972, "c": 13.261}, "sites": [["Ba", "4e", 0, 0, 0.3506], ["Ba", "16i", 0.0963, 0.2939, 0.1441], ["Cu", "2a", 0, 0, 0], ["Ru", "8h", 0.2031, 0.5929, 0], ["O", "4c", 0, 0.5, 0], ["O", "4e", 0, 0, 0.1507], ["O", "8h", 0.1078, 0.7824, 0], ["O", "8h", 0.3068, 0.3943, 0], ["O", "16i", 0.0946, 0.2983, 0.3458]]}}, "notes_on_the_results": {"notes": ["Through its 9 O, Ba1 shares faces with 5 Ba and 4 Ru, edges with 4 Ba, and corners with 8 Ba and 1 Cu. Through its 9 O, Ba2 shares faces with 5 Ba, 1 Cu and 3 Ru, edges with 4 Ba, and corners with 8 Ba and 1 Ru. Through its 6 O, Cu shares faces with 8 Ba, and corners with 2 Ba and 4 Ru. Through its 6 O, Ru shares faces with 8 Ba, and corners with 2 Ba, 1 Cu and 3 Ru (Ru–O–Ru 180°).", "The Ba₅Ru₂O₁₀ in the mixture lies 10 meV per atom below a measured form, which is in space group P6_3/mmc (COD 4030644).", "The relaxed crystal is itself among the listed phases, one built by analogy with a form of Sr₁₀CuRu₄O₂₀.", "The lowest calculated mixture of competing phases rests on the fitted energy of Cu, with which that metal's compounds are usually off by 0.1 eV for each of its atoms, and seldom by over 0.3. Alloys and other metal-rich compounds of Cu are left out in r²SCAN+U, and one of them might lower the mixture.", "In its magnetic order, a distortion strains the crystal by up to 0.4% and shifts atoms by up to 0.03 Å, which is averaged out in the structure that is given. Before that averaging, half of Ru has 6 O at 1.88 to 2.03 Å and half has 6 O at 1.92 to 2.08 Å; Cu has 6 O at 1.99 to 2.19 Å.", "Occupations of the d shells' natural orbitals, out of 1 for each spin, with U = 3 eV on Cu: Cu, majority 1.00 × 3, 0.98 × 2 and minority 1.00 × 3, 0.98, 0.35.", "The electrons with a U may settle in several states, and this is the lowest that a search found in this cell.", "Whether the band gap is direct is left open, since the calculated cell, of 70 atoms, is nearly 10 copies of a smaller one, whose bands it folds together.", "The crystal has moments on Ru, which has no U, and in our tests on such compounds so narrow a gap in r²SCAN+U was typically a seventh of HSE06's."]}, "run_times": {"relaxation_and_ground_state": ["The learned potential PET-MAD, first guess at the structure, which DFT may not use (35 atoms): 14 s on 4 vCPUs (AMD EPYC).", "r²SCAN+U single point, 2 runs (35 atoms, 16 k-points, spin-polarised): 63 to 68 s each on 4 vCPUs (Intel Xeon).", "r²SCAN+U single point, 69 runs: from 8 s (35 atoms, 4×4×4 k-mesh, light settings) to 5.6 min (70 atoms, 30 k-points, spin-polarised, light settings) on 16 vCPUs, summing to 1.7 h.", "r²SCAN+U search for the lowest filling of the orbitals, 2 runs (35 atoms, spin-polarised, light settings): 6.0 min (8 k-points) and 8.8 min (2×2×2 k-mesh) on 4 vCPUs (Intel Xeon).", "r²SCAN+U search for the lowest filling of the orbitals (70 atoms, 4 k-points, spin-polarised, light settings): 26 s on 16 vCPUs (AMD EPYC).", "r²SCAN+U relaxation, 13 runs (spin-polarised): from 81 s (35 atoms, 75 k-points, 8 steps) to 15 min (70 atoms, 32 k-points, 9 steps) on 16 vCPUs, summing to 64 min.", "r²SCAN+U single point with band energies, 3 runs (70 atoms, 108 k-points, spin-polarised): from 3.8 min (bands at 43 k-points) to 6.7 min (bands at 15 k-points) on 16 vCPUs, summing to 15 min.", "Together these used 49 vCPU-hours."]}}